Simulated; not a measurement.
{"formula": "InSiSe3", "space_group": "P-31m", "property": "surface energy and band edges", "of": {"face": "(1 0 -1 2)", "termination": "Se, with Se at 0.98 Å, InSi at 1.52 Å, Se at 1.96 Å and Se at 2.91 Å beneath it as cut"}, "method": {"name": "r²SCAN+rVV10 on a slab, with HSE06 for the band edges that are marked so", "program": "dft", "known_error": "In our tests on ten faces, ionisation energies were on average 0.4 eV off in HSE06 and 0.8 in r²SCAN, and up to 1.1 and 1.7 too low (MgO), and seven faces' affinities 0.3 and 0.4 eV off on average, and up to 0.9 and 1.2; the surface energy is untested."}, "notes": ["Layers, chains or molecules can stay where the learned potential left them, with forces under the limit, so the outer atoms' moves are unsure.", "The cut isn't flat, but goes round some atoms.", "The cut breaks 4.7 In–Se (2.80 Å) bonds per nm², for the two new faces together.", "The slab is bare and stoichiometric. A learned potential (PET-OMat) chose its cut and starting positions, from which r²SCAN+rVV10 relaxed it, with its middle held. A reconstruction may have been missed.", "The remaining notes are on the crystal's structure and ground state.", "The gap in r²SCAN+rVV10 is typically 20 to 30% too narrow, by our tests."], "structure": {"cell": {"a": 6.519, "c": 6.788}, "sites": [["In", "2c", "1/3", "2/3", 0], ["Si", "2e", 0, 0, 0.1677], ["Se", "6k", 0.3362, 0, 0.2608]], "relaxed_in": "r²SCAN+rVV10", "starting_structure": "a calculated one, made by putting other elements into a structure from the Materials Project or the Crystallography Open Database and relaxing it with the learned potential PET-OMat", "slab": {"atoms": 60, "thickness_A": 17.5, "surface_cell": {"a": 6.52, "b": 13.18, "gamma": 90.0}}}, "values": {"surface_energy_J_per_m2": 0.35, "ionisation_energy_eV": 6.05, "electron_affinity_eV": 4.8, "ionisation_energy_hse06_eV": 6.31, "electron_affinity_hse06_eV": 4.67, "gap_at_face_eV": 1.26, "tensile_surface_stress_averaged_over_directions_N_per_m": 0.3, "outer_atoms_move_out_from_slab_middle_A": {"Se": -0.05}}, "ground_state": {"method": "r²SCAN+rVV10", "program": "dft", "energy_above_hull_meV_per_atom": 0, "magnetic_order": "none"}, "run_times": {"this_property": ["The learned potential PET-OMat, first guess at the structure, which DFT may not use (10 atoms): 14 s on 4 vCPUs (AMD EPYC).", "The learned potential PET-OMat, screening and relaxations of candidate slabs, 3 runs (at most 128 atoms): from 75 s (1 face) to 4.0 min (14 faces) on 16 vCPUs (AMD EPYC), summing to 6.8 min.", "r²SCAN+rVV10 relaxation in a fixed cell, 6 runs (cell with vacuum): from 10 s (30 atoms, 9 k-points, 2 steps) to 62 s (60 atoms, 6 k-points, 4 steps) on 16 vCPUs (AMD EPYC), summing to 3.8 min.", "r²SCAN+rVV10 single point, 6 runs: from 7 s (10 atoms, 4×4×4 k-mesh) to 21 s (10 atoms, 96 k-points) on 4 vCPUs (AMD EPYC), summing to 93 s.", "r²SCAN+rVV10 single point, 6 runs (cell with vacuum): from 10 s (40 atoms, 2 k-points) to 78 s (80 atoms, 8 k-points) on 16 vCPUs (AMD EPYC), summing to 3.8 min.", "r²SCAN+rVV10 single point with band energies, 3 runs (cell with vacuum): from 15 s (30 atoms, 16 k-points, bands at 7 k-points) to 2.4 min (80 atoms, 8 k-points, bands at 11 k-points) on 16 vCPUs (AMD EPYC), summing to 4.1 min.", "r²SCAN+rVV10 single point with band energies, 2 runs (10 atoms, bands at 1 k-point): 9 s (4×4×4 k-mesh) and 9 s (48 k-points) on 4 vCPUs (AMD EPYC).", "HSE06 single point with band energies (10 atoms, 4×4×4 k-mesh, bands at 3 k-points): 33 s on 16 vCPUs (Intel Xeon).", "HSE06 single point, 2 runs (cell with vacuum): 58 s (20 atoms, 4 k-points) and 24 min (40 atoms, 2 k-points) on 16 vCPUs (AMD EPYC).", "HSE06 single point (50 atoms, 2 k-points, cell with vacuum): 34 min on 32 vCPUs (AMD EPYC).", "Together these used 30 vCPU-hours.", "These runs were for 3 cuts of its faces together."]}}